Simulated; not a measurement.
{"formula": "Zr2CoSi", "space_group": "Pmc2_1", "property": "Bader charges", "method": {"name": "r²SCAN, with Bader's analysis of the density", "program": "our DFT code", "known_error": "In our tests on over 100 crystals, our DFT code's and VASP's mean charges of an element differed by 0.01 e in the median, and by about 0.3 e at most, in perchlorates, where our DFT code's match a calculation with all the electrons."}, "notes": ["A Bader charge is not an oxidation state: in a salt it's usually smaller, and in an alloy it also counts how the atoms share the space.", "Our own script averages the atoms' charges, and gives any maximum of the density on a bond between two like atoms of a non-metal or metalloid to those atoms.", "Electrons between the atoms, as in an electride, count as an atom's unless the density has a maximum there.", "The remaining notes are on the crystal's structure and ground state.", "r²SCAN puts the magnetic metals Cr, Fe and Co too low in energy beside many of their compounds, so one that has been made can seem unstable, most of all where that element is among its competing phases.", "r²SCAN can give a metal moments that are too large, or that the real one lacks, and can choose the wrong order."], "structure": {"cell": {"a": 3.821, "b": 5.359, "c": 6.826}, "sites": [["Zr", "2a", 0, 0.128, 0], ["Zr", "2b", 0.5, 0.3835, 0.3505], ["Co", "2a", 0, 0.3929, 0.6258], ["Si", "2b", 0.5, 0.1237, 0.7107]], "relaxed_in": "r²SCAN", "starting_structure": "a calculated one from the Open Quantum Materials Database"}, "values": {"mean_charges_e": {"Zr": 1.43, "Co": -1.31, "Si": -1.55}, "mean_basin_volumes_Å3": {"Zr": 15.0, "Co": 18.5, "Si": 21.4}}, "ground_state": {"method": "r²SCAN", "program": "our DFT code", "energy_above_hull_meV_per_atom": 70, "magnetic_order": "antiferromagnetic"}, "run_times": {"this_property": ["Our DFT code, r²SCAN single point with Bader charges (16 atoms, 360 k-points, spin-polarised): 86 s on 16 vCPUs (AMD EPYC)."]}}